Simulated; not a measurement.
{"material": "an amorphous solid of 70.0% TeO₂, 19.0% WO₃, 7.0% Na₂O, 4.0% Nb₂O₅ by moles", "nominal_atomic_percent": {"Na": 4.18, "Nb": 2.39, "O": 66.87, "Te": 20.9, "W": 5.67}, "how_its_cells_were_made": "The learned potential PET-MAD-S 1.6 cooled 6 melts of about 100 atoms (starting temperature 2500 to 2900 K) at 56 to 63 K/ps, with its pressure corrected to DFT's, to 45% of their starting temperature, and then to 300 K in a few ps. VASP, in r²SCAN+rVV10 without spin, then relaxed each glass's atoms and volume at 0 K. Springs kept the hot anions from pairing. So fast a quench leaves more disorder than a real glass has, and the composition may really crystallise or unmix.", "cell": "Number 3 of 6. One cell's values scatter about the glass's.", "atoms_in_the_cell": {"Na": 5, "Nb": 3, "O": 67, "Te": 21, "W": 5}, "structure": {"method": "A learned potential's quench, last relaxed in r²SCAN+rVV10 by our DFT code.", "cubic_cell_side_angstrom": 11.545, "positions_angstrom": {"Na": [[8.3, 8.84, 3.97], [0.6, 4.93, 8.73], [6.81, 7.43, 8.22], [8.06, 5.35, 10.04], [1.95, 9.23, 0.96]], "Nb": [[4.46, 4.78, 8.4], [11.3, 7.75, 3.72], [9.3, 1.84, 4.18]], "O": [[1.75, 1.2, 3.87], [4.22, 7.69, 5.12], [11.2, 5.78, 3.82], [10.5, 10.24, 0.6], [8.0, 2.42, 2.79], [9.65, 0.37, 2.9], [0.17, 1.12, 1.39], [7.56, 9.65, 8.49], [3.74, 1.78, 6.79], [8.42, 3.24, 11.3], [10.94, 5.06, 1.28], [1.33, 0.46, 6.89], [3.63, 9.68, 2.61], [8.6, 5.71, 4.96], [7.32, 11.13, 5.52], [6.04, 10.25, 10.71], [7.59, 0.72, 9.41], [3.66, 8.87, 11.28], [7.05, 1.1, 0.52], [8.28, 5.82, 7.56], [3.06, 0.5, 1.56], [6.28, 1.8, 7.3], [0.38, 7.7, 1.73], [1.0, 8.91, 9.7], [3.81, 6.39, 7.47], [10.47, 9.49, 3.27], [4.96, 8.27, 9.16], [4.47, 0.42, 3.95], [2.15, 8.27, 7.11], [5.05, 4.17, 6.58], [10.52, 3.06, 3.8], [2.15, 3.01, 1.83], [9.72, 7.92, 7.82], [5.03, 6.63, 0.08], [7.24, 7.76, 10.7], [8.26, 2.47, 5.67], [7.2, 8.39, 6.07], [3.18, 5.25, 9.98], [10.3, 0.75, 5.56], [5.94, 8.74, 1.36], [10.4, 4.46, 10.0], [8.71, 2.95, 8.43], [1.11, 2.82, 5.78], [2.55, 1.29, 8.96], [9.95, 7.32, 11.3], [6.6, 6.96, 3.45], [5.2, 2.15, 1.8], [4.73, 2.97, 9.18], [2.55, 10.41, 5.05], [11.34, 9.94, 6.93], [0.21, 2.51, 8.4], [10.98, 5.52, 6.88], [6.22, 4.27, 4.08], [4.37, 1.08, 10.9], [8.03, 5.81, 0.97], [5.92, 5.43, 9.11], [2.31, 6.16, 0.92], [1.38, 7.91, 4.52], [9.85, 10.55, 8.99], [10.1, 7.84, 5.26], [1.6, 11.15, 11.15], [3.51, 3.38, 4.42], [2.97, 10.16, 8.79], [1.16, 10.54, 2.57], [5.95, 9.48, 3.87], [2.47, 3.93, 7.84], [9.48, 7.12, 2.66]], "Te": [[4.94, 8.14, 2.9], [2.73, 6.89, 5.88], [9.66, 5.22, 2.78], [8.09, 1.43, 7.34], [8.33, 7.62, 0.8], [0.33, 11.16, 5.57], [3.76, 5.25, 0.24], [4.49, 1.17, 8.82], [9.78, 2.75, 10.06], [8.05, 10.59, 10.07], [5.2, 0.43, 0.93], [7.01, 2.9, 1.26], [6.04, 9.83, 5.8], [1.83, 1.55, 0.56], [2.78, 8.23, 8.98], [9.37, 9.72, 7.32], [6.6, 5.82, 4.99], [1.73, 3.11, 3.79], [0.11, 6.52, 0.29], [5.0, 2.61, 5.51], [1.18, 10.83, 9.35]], "W": [[2.98, 11.18, 3.53], [5.37, 8.51, 10.95], [9.57, 6.45, 6.55], [1.67, 2.37, 7.43], [10.99, 10.94, 2.1]]}}, "density": {"method": "The volume that VASP's r²SCAN+rVV10 gave after the learned potential's quench.", "known_error": "It was 4% from the measured density (root mean square) in 45 oxide glasses and dense films.", "g_per_cm3": 5.47}, "thermal_conductivity": {"method": "Calculated by the harmonic theory of Allen and Feldman, in r²SCAN+rVV10 without spin, by our plane-wave PAW DFT code. That relaxed the cell's atoms again at its volume, to 0.003 eV/Å, and found its force constants by perturbation theory, at 500 eV and Γ. They were interpolated to 4×4×4 wavevectors, with the long-ranged forces of the Born charges. A mode's diffusivity sums its couplings to the others by the heat flux, and we gave that sum's delta function a Gaussian's standard deviation of 0.92 meV, which is four spacings of the lower half of the modes. The modes have Bose–Einstein statistics, and the structure is frozen at every temperature. Anharmonicity, the long free paths of sound waves, any electrons' heat and a film's interfaces are left out.", "known_error": "It usually reads low, and it failed its check on films. For about 55 bulk oxide glasses at room temperature, it gave a median 0.8 of the measured value, and 0.65 to 1.1 for eight in ten. About a quarter of those were measured as diffusivities, which we multiplied by our own heat capacities. For 19 oxide and nitride films the median was 0.8 too, but that range was 0.5 to 1.6, and it predicted the changes between one laboratory's films no better than assuming none. In–Zn and In–Ga–Zn oxides read 0.45 to 0.75, and no oxide of Hf or Zr could be checked. Other temperatures are nearly unchecked, and the cold values can be much lower still, as Si₃N₄'s was at 100 K.", "at_300_k_w_per_m_k": 0.484, "along_x_y_and_z_at_300_k_w_per_m_k": [0.51, 0.402, 0.54], "by_temperature_w_per_m_k": {"100 K": 0.276, "150 K": 0.356, "200 K": 0.413, "250 K": 0.454, "300 K": 0.484, "400 K": 0.523, "500 K": 0.545, "600 K": 0.558}}, "dielectric_response": {"method": "Perturbation theory in r²SCAN+rVV10 by our DFT code, on a shifted 2×2×2 mesh, with the ions' part from the harmonic modes at Γ. One soft mode can dominate that part in a cell.", "known_error": "These weren't themselves checked against measurements. In 356 oxide cells both constants were a median 2% above those of a method in VASP, whose static constant erred by about 25% against measured oxides. That one was 1.6 to 1.8 times too high for five of nine films with much La or Zr, and only 0.4 to 0.6 of the four highest measured constants, those of Nb₂O₅, SrTa₂O₆, LaLuO₃ and a bismuth borate.", "electronic_dielectric_constant": 4.29, "static_dielectric_constant": 35.9, "mean_born_charges_e": {"Na": 1.19, "Nb": 6.13, "O": -2.17, "Te": 4.35, "W": 5.9}}, "run_times": ["r²SCAN+rVV10 relaxation, perturbation theory with a field and Allen–Feldman sums in our DFT code (101 atoms): 728 s on 16 vCPUs (AMD EPYC)."]}